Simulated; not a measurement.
{"step": "MoOBr4* → MoBr4* + O*", "face": "Mo₅Si₃(110)", "about": "Part of a network of reactions for the thermal atomic layer deposition of Mo5Si3 on itself. The slab was cut from the crystal at rev-vdW-DF2's lattice (a = 9.661, c = 4.905 Å), and is 6.8 Å thick, with its lowest 39% of atoms held and Si outermost. In rev-vdW-DF2 it had the lowest surface energy of 18 endings of 3 low-index faces that aren't polar, each in its smallest cell, at chemical potentials midway between those of the film's equilibria with its two neighbouring solids. In rev-vdW-DF2's tests of this slab with Cl, CO and an adatom, a finer k-mesh than the energies' moved an energy of adsorption by up to 0.01 eV (0.7%), a wider cell (where the site was the same) by 0.010 eV (0.5%), and more held layers by 0.11 eV (5.8%), where the percentages are of those energies' mean size.", "method": "Plane-wave PAW DFT in our DFT code. rev-vdW-DF2 made the structures and vibrations, from starts that learned potentials proposed, and r²SCAN+rVV10, optB88-vdW and RPBE are single points on those structures. optB88-vdW is close kin to rev-vdW-DF2, so their agreement shows little, and RPBE has no dispersion, so it binds large fragments too weakly. A star marks what is adsorbed. Each fragment is alone in its cell on a clean face, where a film that grows is crowded and rough. Energies are electronic, with no zero-point energy unless they say so. The slab is Mo30Si24, with its lowest 21 atoms held, in a cell of 1.01 nm² by 22.5 Å, with a dipole correction. Its k-mesh is 2×2 shifted for structures and 3×3 for energies, which are extrapolated from a Gaussian smearing of 0.2 eV. Each energy had a search for lower electronic states. rev-vdW-DF2's also tested for a magnet, and the other methods have spin only where it found one. Wavenumbers are with the slab held still, so by the reduced mass the stretch of a bond to one of its atoms is too low, by up to about half where that atom is much the lighter. Reactants and products are each at their lowest found, and apart, from runs that aren't among those timed here. For a metal complex that any cycle doses, a whole silane, H2, O2, O3 and N2O, that is only among the forms in which it lands from the gas. Free molecules and solids were relaxed in rev-vdW-DF2 too, in cells and meshes of their own, and each method has one cutoff for them and the slab. Atoms count as bonded within 1.22 times the sum of their covalent radii plus 0.1 Å, and hollows of different stacking aren't told apart.", "search": "The learned potential PET-MAD began 18 scans and 40 guesses with the bonds half made, and refined the lowest, which it also tried at 24 other places. Another learned potential climbed from 32 copies of the lowest tops. A second search began from a low pose of MoOBr4* that DFT had relaxed, and DFT also tried pulling that apart. DFT tried 2 of the lowest paths, and a lower one may exist. Moves between sites and conformers are taken to be faster than the step. One calculator jumped between all these structures, which is the likely cause of any warning on its trajectory's energy.", "known_errors": ["Against 15 barriers of small molecules on Ru, Rh, Ir and NiAl, derived from measurements (three are those of functionals that match molecular beams, one of them RPBE), the mean absolute error was 0.41 eV (46% of the mean size) in rev-vdW-DF2, 0.50 (55%) in r²SCAN+rVV10, 0.35 (39%) in optB88-vdW and 0.16 (18%) in RPBE. On average rev-vdW-DF2 put the 7 from the gas 0.56 eV (77%) too low, the 5 splittings on the surface 0.29 eV (31%) too low and the 3 recombinations 0.28 eV (22%) too high. In rev-vdW-DF2, 29 differences between them of over 0.2 eV (0.87 on average) were 58% off, and 86% had the right sign. So rev-vdW-DF2 missed our pass mark (0.2 eV and 25%, with differences under 50% off and 85% right in sign). RPBE met it. Trends between faces are barely tested. No measured case had a halogen, a precursor or a large ligand, or was on Mo or a silicide.", "In all 26 whole reactions that were checked against tabulated enthalpies (of metal halides, carbonyls and RuO₄), all four methods put the way from the gaseous precursor to the film too far uphill, by a mean 1.6 to 1.9 eV a molecule (47% to 57% of the mean size). Their spread doesn't show this error, and how it's shared among the steps is unknown.", "A random 162 steps were searched again on PET-MAD alone, about three times as hard and from another seed. In rev-vdW-DF2 its top was over 0.1 eV lower (about 14% of a typical barrier) in 24, and that much higher in 11. Only 10 of the lower ones were converged saddles that lead to the products, and those were at most 0.5 eV lower.", "As a test of the program alone, VASP made r²SCAN+rVV10 single points on the same structures for 1099 steps of smaller fragments without spin. Its barriers differed from our DFT code's by a mean 0.004 eV (0.6% of their mean size), and by at most 0.03."], "outcome": "The top is a saddle that was converged on DFT's forces, with a negative curvature along its mode. DFT relaxations from its two sides gave the structures before and after it. Those could stop at 0.05 eV/Å, so either may be a shelf and no true minimum.", "top_above_the_reactants_eV": {"r²SCAN+rVV10": 0.63, "optB88-vdW": 0.74}, "top_above_the_free_molecule_eV": {"r²SCAN+rVV10": -3.59, "optB88-vdW": -3.02, "RPBE": -1.01, "signs": "agree"}, "reaction_energy_eV": {"rev-vdW-DF2": -0.28, "r²SCAN+rVV10": -0.31, "optB88-vdW": -0.41, "RPBE": -0.45, "range": "0.17 eV, 47% of their mean size (0.13 eV without RPBE)", "signs": "agree"}, "rates": {"about": "By transition-state theory, at kT/h over the highest in free energy of the top and the two sides, with no tunnelling, diffusion or count of equivalent paths. Where two fragments meet, a constant is per site, and is to be multiplied by both coverages. The adsorbate's atoms vibrate harmonically on a rigid slab, with imaginary modes and those under 50 cm⁻¹ raised to that, which understates the entropy of what is loosely bound.", "°C": [200, 300, 400], "forward": {"rev-vdW-DF2_zero_point_change_to_the_top_eV": -0.02, "rev-vdW-DF2_prefactor_over_the_top_at_300_°C_per_s": "7.4e+12", "log10_rate_constant_per_s": {"rev-vdW-DF2": [4.3, 5.8, 6.9], "r²SCAN+rVV10": [6.3, 7.5, 8.3], "optB88-vdW": [5.2, 6.5, 7.5], "RPBE": [4.3, 5.8, 6.9], "range": [2.0, 1.7, 1.4], "range_without_RPBE": [2.0, 1.7, 1.4]}}, "backward": {"rev-vdW-DF2_zero_point_change_to_the_top_eV": -0.01, "rev-vdW-DF2_prefactor_over_the_top_at_300_°C_per_s": "1.7e+12", "log10_rate_constant_per_s": {"rev-vdW-DF2": [0.6, 2.6, 4.1], "r²SCAN+rVV10": [2.3, 4.1, 5.3], "optB88-vdW": [0.1, 2.2, 3.7], "RPBE": [-1.2, 1.2, 2.8], "range": [3.5, 2.9, 2.5], "range_without_RPBE": [2.2, 1.9, 1.6]}}, "from_the_gas": {"about": "Of an ideal gas that is trapped at every collision, and then either leaves or takes this step, on 15 sites a nm².", "collisions_per_site_and_s_at_10_Pa": [3900.0, 3500.0, 3300.0], "log10_chance_per_collision": {"rev-vdW-DF2": [0.0, 0.0, 0.0], "r²SCAN+rVV10": [0.0, 0.0, 0.0], "optB88-vdW": [0.0, 0.0, 0.0], "RPBE": [0.0, 0.0, 0.0], "range": [0.0, 0.0, 0.0], "range_without_RPBE": [0.0, 0.0, 0.0]}}}, "in_rev-vdW-DF2": {"apart": {"MoOBr4*": "Mo to 3 Mo and 3 Si; Br to 1 Si; Br to 2 Mo (×2); O to 1 Si", "MoBr4*": "Mo to 1 Mo and 2 Si; Br to 2 Mo", "O*": "O to 2 Mo and 1 Si"}, "along_the_path": {"before": {"eV_against_the_top_on_the_structures_mesh": -0.15, "parting_Mo1–O6_Å": 2.25, "bonded": "Mo to 1 Mo and 2 Si; Br to 1 Si; Br to 2 Mo (×2); O to 2 Si"}, "top": {"eV_against_the_top_on_the_structures_mesh": 0.0, "parting_Mo1–O6_Å": 2.91, "bonded": "Mo to 2 Mo and 1 Si; Br to 1 Si; Br to 2 Mo (×2); O to 2 Si"}, "after": {"eV_against_the_top_on_the_structures_mesh": -0.36, "parting_Mo1–O6_Å": 4.07, "bonded": "Mo to 2 Mo and 1 Si; Br to 1 Si; Br to 2 Mo (×2); O to 1 Mo and 2 Si"}}, "at_the_top": {"bonds_to_the_slab_Å": {"Mo1–Si(s)": [2.43], "Mo1–Mo(s)": [2.95, 3.22], "Br2–Si(s)": [2.65], "Br3–Mo(s)": [2.67, 2.72], "Br4–Mo(s)": [2.69, 2.72], "O6–Si(s)": [1.72, 1.74]}, "own_bonds_Å": {"Mo1–Br2": 2.58, "Mo1–Br3": 2.79, "Mo1–Br4": 2.52, "Mo1–Br5": 2.49}, "bader_charge_e": -2.32, "bader_charges_e": {"Mo1": 0.97, "Br2": -0.42, "Br3": -0.43, "Br4": -0.41, "Br5": -0.43, "O6": -1.59}, "work_function_eV": {"clean": 4.92, "with_it": 5.4}, "d_band_centre_of_the_bonded_atoms_when_clean_eV": -0.32, "moment_of_the_cell_μB": 1.28, "largest_move_of_a_slab_atom_Å": 0.24, "wavenumbers_cm-1": "86i 35 45 63 78 97 104 109 110 127 130 139 155 179 230 254 448 592", "structure_Å": "Mo1 0.00 0.00 1.29; Br2 -1.52 -1.83 2.27; Br3 1.90 -2.05 1.33; Br4 -2.02 1.50 1.31; Br5 0.72 0.51 3.62; O6 2.50 1.49 1.24; Si(s) 0.31 -0.72 -1.02; Mo(s) -0.50 1.96 -0.86; Mo(s) -2.36 -0.04 -0.91; Si(s) -2.87 -2.38 0.05; Mo(s) 3.10 -1.46 -0.99; Mo(s) 1.24 -3.40 -0.93; Si(s) 3.51 0.87 0.00; Si(s) 1.78 2.56 0.07"}}, "notes": ["No barrier was sought between the gas and its adsorbed state."], "run_times": ["a search for a fragment's poses with the learned potential PET-MAD (60 atoms): 820 s on 16 vCPUs (Intel Xeon).", "a search for a step's saddles with the learned potential PET-MAD, 2 runs (60 atoms): 806 to 866 s each on 16 vCPUs (Intel Xeon).", "rev-vdW-DF2 search for a saddle and its ends in our DFT code, with the learned potential PET-MAD choosing the steps, 3 runs (60 atoms): 981 to 1,055 s each on 16 vCPUs (AMD EPYC, Intel Xeon).", "rev-vdW-DF2 relaxation of a slab in our DFT code (54 atoms): 20 s on 16 vCPUs (AMD EPYC).", "rev-vdW-DF2 single point on a slab in our DFT code, with a search for lower electronic states, 3 runs (54 to 60 atoms): 14 to 347 s each on 16 vCPUs (AMD EPYC, Intel Xeon).", "r²SCAN+rVV10 single point on a slab in our DFT code, with a search for lower electronic states, 2 runs (54 to 60 atoms): 105 to 735 s each on 16 vCPUs (Intel Xeon).", "optB88-vdW single point on a slab in our DFT code, with a search for lower electronic states, 2 runs (54 to 60 atoms): 19 to 134 s each on 16 vCPUs (AMD EPYC, Intel Xeon).", "RPBE single point on a slab in our DFT code, with a search for lower electronic states, 2 runs (54 to 60 atoms): 16 to 185 s each on 16 vCPUs (AMD EPYC, Intel Xeon).", "searches for saddles and their ends with a learned potential, and not DFT (60 atoms): 22 s on one shared H100.", "rev-vdW-DF2 force constants of an adsorbate by finite differences in our DFT code (60 atoms): 523 s on 16 vCPUs (AMD EPYC)."]}